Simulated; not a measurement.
{"defect": "a vacancy of O", "passivant": "N", "place": "0.2 Å into the amorphous HfO₂ from interface 2, the first interface of SiO₂ with HfO₂", "stack": "La-doped HfO₂/SiO₂ on Si(001)", "series": ["the passivants of one O vacancy (at O176, a vacancy of O) in a stack of La-doped HfO₂/SiO₂ on Si(001), by the passivant"], "model": "The clean cell has 287 atoms and is 10.9 × 10.9 Å in the plane. It repeats 16 Å of Si, 6 Å of amorphous SiO₂, 11 Å of amorphous HfO₂ and 6 Å of amorphous SiO₂, with no vacuum. The cell is a periodic stack of 16 Å of Si(001), at its own r²SCAN lattice in the plane, and 11 Å of amorphous HfO₂, of about 9.0 g/cm³, with 6 Å of amorphous SiO₂ between them on each side. Two La atoms (1.7×10¹⁴ cm⁻²) lie at each interface of the SiO₂ with the HfO₂, as a dipole layer. The channel's two faces have 24 Si–O and 4 Si–H bonds, and 2 Si–Si between their own atoms. The film has just enough oxygen to close every shell. The learned potentials NEP89 and PET-MAD melted the film and cooled it over about 160 ps, with restraints that kept the faces' chosen bonds, the layers and a small dipole, and kept it from crystallising. It was chosen from several such quenches for a clean gap and a weak field in the channel, in r²SCAN. r²SCAN made and undid 24 defects in it, to let it settle, and relaxed its atoms and its period. A real interface has many local structures, and this is only one model.", "method": "Plane-wave PAW DFT in our DFT code, with waves that fade out about a cutoff of 510 eV and end at 561, the one k-point (¼, ¼, ¼) and 0.01 eV of Gaussian smearing. The meta-GGA r²SCAN and the screened hybrid HSE06 each relaxed all the atoms, at a fixed lattice. The learned potential PET-MAD, which knows no charge, relaxed 42 starts of the bare defect and 46 with the passivant, and proposed their forms. Rough neutral single points, and then the relaxed states' orbitals, suggested which charges could be stable with the Fermi level between about -1.6 and 2.7 eV on HSE06's scale below. No charge past ±4 was tried, nor past ±2 in a cell that differs from the clean one only by an O atom or an added H. This case is an exception, as its search went on to +5. r²SCAN relaxed the likeliest forms, and any that were built by rule, with the charge +2, +1 or 0 when bare and +5, +1, 0 or −1 with the passivant. In each charge that the bare defect or the passivated one held, it also relaxed any new form among the lowest two that another learned potential found from those forms and 32 or more distortions. For the bare and the passivated defect that search had two rounds, whose starts and forms are counted together, repeats included. The second had more and other distortions, and handed up to twice as many forms to r²SCAN. There were also starts with the guest bonded to nearby O atoms, as nitrite, sulfite or selenite, and with any H of its own as a proton beside it. HSE06 relaxed the lowest of them, and further starts. Each charge's lowest state was then solved again with a free spin and a search for lower electronic states. A charge counts only if it stays at the defect, and its periodic images are removed by this study's own solution of Komsa and Pasquarello's model for layered dielectrics. The single points are only of the charges that HSE06 holds. So small a cell can't show a shallow level. A layer's band edges are calculated apart, in the same functional on a k-mesh, and lined up by the potential at its inner atoms. They are the bulk material's, and lack a thin layer's confinement, though a monolayer's are those of the lone sheet. A crystal's have r²SCAN's shift from spin–orbit coupling, which nothing else has, and a glass's lie in the tails of its bands. No energy has vibrations or temperature.", "known_errors": "Against 10 measured activation energies of H₂'s reaction with dangling bonds and of the H's loss, with zero-point terms, HSE06 was 0.35 eV off on average (16% of their size). That missed our marks, but beat predicting no change between like cases. The others' mean misses were: HISS 0.36 eV (17%), r²SCAN 0.39 eV (18%). At the Si and Ge of a channel, its barriers counted from H₂ in the gas were on average 0.33 eV too low (21%), and its energies to free an H atom 0.48 eV too high (18%). Some of the measured barriers count from H₂ dissolved in the oxide, which could move that first error by 0.1 eV (6%) either way. Those are all in Si, SiGe, SiC or SiO₂, and no other material's, passivant's or step's energy was checked. r²SCAN's anharmonic X–H stretches were on average 2.6% from 12 measured ones, some of them on free surfaces. That failed our check, as it did no better between like cases than predicting no change. Against 10 measured levels of dangling bonds at Si and SiC under SiO₂, HSE06 was 0.58 eV off on average (28% of the gap). That failed our check, as it did no better between like cases than predicting no change. On Si its +1/0 levels were on average 0.31 eV too low (28%), and its 0/−1 levels 0.13 eV too high (12%). On SiC those of a C adatom over a second-layer C, which may not be the measured centre, were 2.01 eV too high (62%). Against 46 measured levels of main-group defects in bulk crystals, placed in the middle of such stacks' channels, HSE06 gave a value for 43, and was 0.13 eV off on average (7% of the gap). That missed our marks, but beat predicting no change between like cases. Against 24 measured levels of transition metals placed likewise, HSE06 was 0.18 eV off on average (13% of the gap). That passed our check. Against 9 measured levels in insulators, which are less surely assigned, HSE06 gave a value for 7, and was 0.54 eV off on average (8% of the insulator's calculated gap), mostly too low. That missed our marks, but beat predicting no change between like cases. Against 36 measured valence offsets at insulators, HSE06 was 0.73 eV off on average (36% of their size), mostly too low. That missed our marks, but beat predicting no change between like cases. HSE06's isotropic hyperfine couplings were a median of 22% from 9 measured ones. That missed our marks, but beat predicting no change between like cases. A 4×4 k-mesh moved r²SCAN's formation energies of seven defects by up to 0.03 eV (about 1%) in a stack on Si that is 12 Å wide, and a Si vacancy's by 0.18 eV (about 5%) in one of 11 Å. The search for forms had one round unless the method says two, and it can miss a lower one, above all in a glass. After one round, a harder search put some charge over 0.1 eV lower in r²SCAN in 18 of 70 random defects, by 0.55 eV on average (19% of those formation energies) and up to 1.3. After two, a third round did so in 8 of 50 others, by 0.47 eV on average (23% of those formation energies) and up to 1.0. A state with fewer than two unpaired electrons had our DFT code's light search for lower electronic states, and its standard one lowered none of 180 such states. In 139 defects, VASP's r²SCAN levels on the same structures differed by 0.02 eV on average (0.8% of the first layer's HSE06 gap). In 73 cases drawn at random, a wider search from another seed found a passivated form over 0.1 eV lower in r²SCAN for 21, by up to 3.44 eV (74% of its binding energy). In 69 cases, VASP's r²SCAN binding energy on the same structures differed by 0.03 eV on average (0.5%).", "notes": ["At a level outside the gap of Si, one of the two charges would in time give its carrier to those bands. It stays at the defect here, since this thin cell's gap is wider or its own atoms hold it.", "Bare: In HSE06's charge +2 the stack has rebonded well beyond the defect, and an atom over 5 Å away has moved by over 1 Å. Its energy and levels include that rearrangement.", "Bare: No vacancy was annealed. An ionic glass can close up around an ionised one, so charge +2 may reach lower forms, which would raise its levels. In two bulk cells of amorphous IGZO, anneals gained 0.5 to 0.9 eV, though much of that may have been the glass's own ageing.", "Bare: The defect may have further levels in its own layer's wider gap, since a charge whose orbital lies in the bands of Si can't be kept on it here.", "With the passivant: In charge 0 the atoms ended in different forms in HSE06 and r²SCAN, so part of their difference is one of structure.", "With the passivant: The starts as nitrite, in charge +5, lay too high to count or didn't keep that charge at the defect, in HSE06 too.", "With the passivant: The defect may have further levels in its own layer's wider gap, since a charge whose orbital lies in the bands of Si can't be kept on it here.", "With the passivant: In charge +1 it lies 1.3 Å into the amorphous HfO₂ from interface 2, the first interface of SiO₂ with HfO₂."], "conventions": "Edges, levels and orbitals count from each functional's own valence edge of Si, where that layer comes nearest to the bare defect. A built-in field makes that edge vary with depth, which moves any energy that changes the charge. A binding energy is what it takes to remove the passivant, and a reaction energy is negative where passivation gives energy off. An energy at an edge or at mid-gap has the Fermi level there in Si, and each defect in its lowest held charge. Atoms keep their numbers in the clean stack, added ones follow those, and z runs across the layers. Each near atom is at its periodic image nearest the defect, so a bond may cross the cell's edge. An IAO charge is an atom's charge in our DFT code's intrinsic atomic orbitals.", "band_edges_eV": {"HSE06": {"Si": {"valence": 0.0, "conduction": 1.13}, "amorphous SiO₂": {"valence": -3.7, "conduction": 3.77}, "amorphous HfO₂": {"valence": -2.35, "conduction": 3.21}}, "HISS": {"Si": {"valence": 0.0, "conduction": 1.41}, "amorphous SiO₂": {"valence": -4.21, "conduction": 4.33}, "amorphous HfO₂": {"valence": -2.71, "conduction": 3.64}}, "TASK": {"Si": {"valence": 0.0, "conduction": 1.0}, "amorphous SiO₂": {"valence": -3.45, "conduction": 5.04}, "amorphous HfO₂": {"valence": -2.09, "conduction": 3.23}}, "r²SCAN": {"Si": {"valence": 0.0, "conduction": 0.76}, "amorphous SiO₂": {"valence": -3.1, "conduction": 3.26}, "amorphous HfO₂": {"valence": -1.85, "conduction": 2.6}}, "G₀W₀ from HSE06, in the bulk crystal, on HSE06's scale, with no like correction to the defect's levels": {"known_error": "G₀W₀'s edges aren't shown to be better than the hybrids'. It has no vertex terms or vibrations, its gap of Si is 1.41 eV, or 26% over the 1.12 measured at room temperature, and a start from r²SCAN made seven crystals' gaps 6 to 15% narrower.", "Si": {"valence": -0.55, "conduction": 0.86}}}, "binding_energy_eV": {"against a free N atom": {"with both in charge +1": {"HSE06": 3.37, "HISS": 3.09, "r²SCAN": 3.32}, "with both in charge 0": {"HSE06": 5.12, "HISS": 5.22, "r²SCAN": 5.17}, "at the valence edge": {"HSE06": 2.29, "r²SCAN": 3.35}, "at mid-gap": {"HSE06": 3.98, "HISS": 3.56, "r²SCAN": 4.49}, "at the conduction edge": {"HSE06": 5.67, "HISS": 5.68, "r²SCAN": 5.63}}}, "reaction_energy_at_mid-gap_eV": {"exchanging atoms with N₂ molecules": {"HSE06": 0.92, "HISS": 1.12}}, "effect on the gap of Si": {"bare, it has the charge +2 across the gap, as a fixed charge or an ionised donor; with the passivant, it has the charge −1 across the gap, as a fixed charge or an ionised acceptor": ["HSE06", "TASK", "r²SCAN"], "bare, it has the charge +2 across the gap, as a fixed charge or an ionised donor; with the passivant, it has a deep level in the gap": ["HISS"]}, "lowest_held_charges_as_the_Fermi_level_rises_through_that_gap": {"bare": {"HSE06": ["+2"], "HISS": ["+2"], "TASK": ["+2"], "r²SCAN": ["+2"]}, "passivated": {"HSE06": ["−1"], "HISS": ["0", "−1"], "TASK": ["−1"], "r²SCAN": ["−1"]}}, "charge_transition_levels_eV": {"bare": {"+1/0, which are never the lowest together in HSE06": {"HSE06": 0.71, "HISS": 1.11, "TASK": 0.46, "r²SCAN": 0.45}}, "passivated": {"+1/0": {"HSE06": -1.04, "HISS": -1.02, "TASK": -1.59, "r²SCAN": -1.39}, "0/−1": {"HSE06": -0.25, "HISS": 0.07, "TASK": -0.63, "r²SCAN": -0.55}}}, "agreement_of_the_functionals": {"spread_of_the_binding_energy_at_mid-gap": "0.93 eV, or 23% of HSE06's binding energy", "all_give_the_reaction_with_the_elements_one_sign": true}, "bare_at_mid-gap_in_HSE06": [{"charge": "+2", "net_spin_moment_mu_B": 0, "atoms": [{"atom": "Si206", "bonds_angstrom": {"O232": 1.607, "O174": 1.622, "O147": 1.625, "O190": 1.702}, "bond_angles_degrees": [101.1, 102.3, 102.7, 114.1, 114.8, 121.5], "iao_charge": 1.72, "iao_charge_in_the_clean_stack": 1.73}, {"atom": "La245", "bonds_angstrom": {"O128": 2.356, "O237": 2.437, "O267": 2.457, "O166": 2.476, "O207": 2.576, "O200": 2.639, "O186": 2.792}, "iao_charge": 1.34, "iao_charge_in_the_clean_stack": 1.3}, {"atom": "La216", "bonds_angstrom": {"O211": 2.243, "O284": 2.262, "O237": 2.541, "O193": 2.63, "O190": 2.647, "O267": 2.664, "O244": 2.912}, "iao_charge_in_the_clean_stack": 1.23}, {"atom": "Hf127", "bonds_angstrom": {"O284": 2.021, "O270": 2.062, "O179": 2.07, "O283": 2.08, "O219": 2.1, "O126": 2.118}, "iao_charge": 1.57, "iao_charge_in_the_clean_stack": 1.58}, {"atom": "O174", "bonds_angstrom": {"Si206": 1.622, "Hf287": 2.048}, "bond_angles_degrees": [165.5], "iao_charge": -0.89, "iao_charge_in_the_clean_stack": -0.73}, {"atom": "Hf137", "bonds_angstrom": {"O267": 2.054, "O123": 2.059, "O211": 2.07, "O253": 2.07, "O276": 2.072, "O225": 2.097}, "iao_charge": 1.51, "iao_charge_in_the_clean_stack": 1.51}, {"atom": "O237", "bonds_angstrom": {"Si215": 1.623, "La245": 2.437, "La216": 2.541}, "bond_angles_degrees": [105.2, 117.5, 136.0], "iao_charge": -0.86, "iao_charge_in_the_clean_stack": -0.89}, {"atom": "O150", "bonds_angstrom": {"Si129": 1.662, "Hf252": 2.102, "Hf273": 2.514}, "bond_angles_degrees": [90.9, 119.1, 139.9], "iao_charge": -0.86, "iao_charge_in_the_clean_stack": -0.85}], "distances_across_the_defect_angstrom": {"Si206–La216": 3.58, "La245–La216": 3.96, "Si206–La245": 4.87}, "new_bonds_angstrom": {"O126–Hf127": 2.12, "O150–Hf273": 2.51, "O174–Si206": 1.62, "Hf197–O222": 2.35, "O198–Hf251": 2.28, "O226–Hf265": 2.14}, "broken_bonds_angstrom": {"Hf127–O174": 3.86, "Hf137–O237": 3.43, "O150–Hf255": 2.89, "Hf197–O226": 3.08, "O198–Hf242": 3.24, "La216–O270": 3.41, "O226–Hf243": 2.92, "O278–Hf279": 3.35}, "largest_move_of_a_host_atom_angstrom": {"within 5 Å": 1.34, "beyond": 1.01}, "localised_orbitals": [{"eV": 2.83, "spin": "both", "filling": 0.0, "share_on_the_near_atoms": 0.5, "largest_shares": {"La245": 0.26, "La216": 0.09, "Hf268": 0.05, "O147": 0.05}}], "included_correction_for_periodic_images_eV": -0.58}], "passivated_in_HSE06": [{"charge": "+1", "net_spin_moment_mu_B": 0, "atoms": [{"atom": "N288", "bonds_angstrom": {"O284": 1.5, "Si206": 1.747, "La216": 2.503, "La245": 2.6}, "bond_angles_degrees": [66.8, 98.5, 102.7, 102.9, 119.8, 137.0], "iao_charge": -0.62}, {"atom": "Hf137", "bonds_angstrom": {"O267": 1.993, "O211": 2.042, "O123": 2.061, "O276": 2.074, "O253": 2.086, "O225": 2.109}, "iao_charge": 1.49, "iao_charge_in_the_clean_stack": 1.51}, {"atom": "O237", "bonds_angstrom": {"Si215": 1.605, "La245": 2.449, "La216": 2.619}, "bond_angles_degrees": [99.4, 120.9, 139.7], "iao_charge": -0.88, "iao_charge_in_the_clean_stack": -0.89}, {"atom": "O150", "bonds_angstrom": {"Si129": 1.647, "Hf252": 2.029}, "bond_angles_degrees": [151.1], "iao_charge": -0.85, "iao_charge_in_the_clean_stack": -0.85}, {"atom": "Hf255", "bonds_angstrom": {"O151": 1.963, "O221": 2.022, "O171": 2.087, "O159": 2.136, "O282": 2.163, "O169": 2.207}, "iao_charge": 1.57, "iao_charge_in_the_clean_stack": 1.58}, {"atom": "Hf197", "bonds_angstrom": {"O278": 2.008, "O133": 2.08, "O282": 2.096, "O233": 2.099, "O126": 2.306, "O222": 2.349}, "iao_charge": 1.64, "iao_charge_in_the_clean_stack": 1.58}, {"atom": "O226", "bonds_angstrom": {"Hf285": 2.065, "Hf220": 2.142, "Hf265": 2.204}, "bond_angles_degrees": [98.1, 102.7, 145.7], "iao_charge": -0.8, "iao_charge_in_the_clean_stack": -0.85}, {"atom": "O198", "bonds_angstrom": {"Hf228": 2.032, "Hf144": 2.107, "Hf251": 2.325}, "bond_angles_degrees": [102.9, 103.6, 104.5], "iao_charge": -0.8, "iao_charge_in_the_clean_stack": -0.81}], "new_bonds_angstrom": {"O126–Hf127": 2.27, "Hf197–O222": 2.35, "O198–Hf251": 2.33, "Si206–N288": 1.75, "La216–N288": 2.5, "O226–Hf265": 2.2, "La245–N288": 2.6, "O284–N288": 1.5}, "broken_bonds_angstrom": {"Hf137–O237": 3.29, "O150–Hf255": 3.0, "Hf197–O226": 2.89, "O198–Hf242": 3.1, "O226–Hf243": 2.94, "O278–Hf279": 3.37}, "largest_move_of_a_host_atom_angstrom": {"within 5 Å": 1.11, "beyond": 0.89}, "localised_orbitals": [{"eV": -2.12, "spin": "both", "filling": 1.0, "share_on_the_near_atoms": 0.93, "largest_shares": {"N288": 0.5, "O284": 0.18}}], "included_correction_for_periodic_images_eV": -0.13}, {"charge": "0", "net_spin_moment_mu_B": 1, "atoms": [{"atom": "N288", "bonds_angstrom": {"Si206": 1.695, "La245": 2.411, "La216": 2.534}, "bond_angles_degrees": [99.0, 109.9, 140.7], "iao_charge": -0.7}, {"atom": "Hf197", "bonds_angstrom": {"O126": 1.995, "O278": 2.015, "O282": 2.019, "O133": 2.066, "O233": 2.164}, "iao_charge": 1.58, "iao_charge_in_the_clean_stack": 1.58}, {"atom": "O226", "bonds_angstrom": {"Hf220": 2.132, "Hf285": 2.162, "Hf265": 2.171}, "bond_angles_degrees": [98.7, 99.1, 146.1], "iao_charge": -0.83, "iao_charge_in_the_clean_stack": -0.85}, {"atom": "O198", "bonds_angstrom": {"Hf228": 2.027, "Hf144": 2.109, "Hf251": 2.365}, "bond_angles_degrees": [103.1, 103.1, 104.9], "iao_charge": -0.81, "iao_charge_in_the_clean_stack": -0.81}, {"atom": "Hf242", "bonds_angstrom": {"O239": 1.986, "O283": 2.004, "O154": 2.024, "O277": 2.067, "O280": 2.278}, "iao_charge": 1.65, "iao_charge_in_the_clean_stack": 1.65}, {"atom": "Hf243", "bonds_angstrom": {"O278": 1.934, "O209": 2.012, "O214": 2.035, "O136": 2.076, "O149": 2.079, "O275": 2.542}, "iao_charge": 1.47, "iao_charge_in_the_clean_stack": 1.49}, {"atom": "O278", "bonds_angstrom": {"Hf243": 1.934, "Hf197": 2.015}, "bond_angles_degrees": [142.7], "iao_charge": -0.75, "iao_charge_in_the_clean_stack": -0.78}, {"atom": "Hf279", "bonds_angstrom": {"O208": 1.968, "O151": 2.035, "O122": 2.096, "O136": 2.139, "O139": 2.156, "O157": 2.229}, "iao_charge": 1.63, "iao_charge_in_the_clean_stack": 1.62}], "new_bonds_angstrom": {"O198–Hf251": 2.36, "Si206–N288": 1.7, "La216–N288": 2.53, "O226–Hf265": 2.17, "La245–N288": 2.41}, "broken_bonds_angstrom": {"Hf197–O226": 2.89, "O198–Hf242": 3.12, "O226–Hf243": 3.04, "O278–Hf279": 2.97}, "largest_move_of_a_host_atom_angstrom": {"within 5 Å": 0.23, "beyond": 0.77}, "hirshfeld_spins": {"N288": 0.76}, "hyperfine_couplings_MHz": [{"atom": "N288", "isotope": "N-14", "isotropic": 20.7, "principal_values": [-18.0, -16.7, 96.8]}, {"atom": "Si206", "isotope": "Si-29", "isotropic": 37.6, "principal_values": [35.1, 38.2, 39.4]}, {"atom": "O147", "isotope": "O-17", "isotropic": -13.1, "principal_values": [-32.8, -3.3, -3.2]}, {"atom": "La216", "isotope": "La-139", "isotropic": -18.7, "principal_values": [-21.7, -20.4, -14.0]}], "localised_orbitals": [{"eV": -2.59, "spin": "up", "filling": 1.0, "share_on_the_near_atoms": 0.8, "largest_shares": {"N288": 0.57}}, {"eV": -2.2, "spin": "down", "filling": 1.0, "share_on_the_near_atoms": 0.84, "largest_shares": {"N288": 0.62}}, {"eV": 0.77, "spin": "down", "filling": 0.0, "share_on_the_near_atoms": 0.96, "largest_shares": {"N288": 0.69}}], "included_correction_for_periodic_images_eV": 0.0}, {"charge": "−1", "net_spin_moment_mu_B": 0, "atoms": [{"atom": "N288", "bonds_angstrom": {"Si206": 1.642, "La245": 2.238, "La216": 2.321}, "bond_angles_degrees": [101.3, 113.5, 131.1], "iao_charge": -0.94}, {"atom": "O198", "bonds_angstrom": {"Hf228": 2.035, "Hf144": 2.081, "Hf251": 2.449}, "bond_angles_degrees": [102.0, 102.4, 104.6], "iao_charge": -0.8, "iao_charge_in_the_clean_stack": -0.81}, {"atom": "Hf242", "bonds_angstrom": {"O239": 1.979, "O154": 2.0, "O283": 2.013, "O277": 2.047, "O280": 2.363}, "iao_charge": 1.64, "iao_charge_in_the_clean_stack": 1.65}], "new_bonds_angstrom": {"O198–Hf251": 2.45, "Si206–N288": 1.64, "La216–N288": 2.32, "La245–N288": 2.24}, "broken_bonds_angstrom": {"O198–Hf242": 3.02}, "largest_move_of_a_host_atom_angstrom": {"within 5 Å": 0.16, "beyond": 0.37}, "localised_orbitals": [{"eV": -2.56, "spin": "both", "filling": 1.0, "share_on_the_near_atoms": 0.63, "largest_shares": {"N288": 0.35, "O128": 0.11, "O147": 0.06, "Si206": 0.06}}, {"eV": -1.43, "spin": "both", "filling": 1.0, "share_on_the_near_atoms": 0.92, "largest_shares": {"N288": 0.65}}, {"eV": -1.16, "spin": "both", "filling": 1.0, "share_on_the_near_atoms": 0.9, "largest_shares": {"N288": 0.63}}], "included_correction_for_periodic_images_eV": -0.11, "near_atoms_angstrom": {"N288": [-0.01, 0.09, -0.06], "Si206": [1.46, -0.53, 0.32], "La245": [-2.05, -0.35, 0.74], "La216": [0.46, 2.36, -0.16], "O147": [1.58, -0.82, 1.92], "O190": [2.55, 0.71, -0.24], "O232": [2.06, -1.84, -0.39], "O237": [-2.21, 1.76, -0.92], "O267": [-1.74, 1.83, 1.56], "O194": [0.16, -0.63, -3.02], "O284": [0.74, 2.52, 2.12], "O207": [-2.05, -2.89, -0.09], "Si202": [1.07, 0.61, -3.52], "O244": [0.43, 2.08, -3.15], "Si138": [-1.34, -1.02, -3.48], "O234": [2.54, 0.58, -2.87], "O191": [-2.01, -2.2, -2.64], "O239": [0.1, -4.39, 1.83], "O277": [0.96, -2.82, 4.05], "O154": [3.39, -3.01, 2.27], "O280": [2.48, -4.64, 0.55], "Hf242": [1.83, -4.16, 2.76], "O283": [2.74, 5.03, 3.35], "O198": [3.26, -4.17, 5.42], "Hf144": [4.22, 4.93, 4.95], "Hf228": [4.71, -3.01, 6.25], "Hf251": [1.92, -4.79, 7.37]}}], "higher_forms_with_the_passivant": {"charge +1": {"HSE06": [{"eV_higher": 0.61, "net_spin_moment_mu_B": 0, "new_bonds_angstrom": {"O147–N288": 1.63, "O177–Hf189": 2.63, "Si206–N288": 1.67, "La216–N288": 2.65, "La245–N288": 2.48}}], "r²SCAN": [{"eV_higher": 0.57, "net_spin_moment_mu_B": 0, "new_bonds_angstrom": {"O147–N288": 1.68, "O177–Hf189": 2.59, "Si206–N288": 1.68, "La216–N288": 2.66, "La245–N288": 2.48}}]}, "charge 0": {"HSE06": [{"eV_higher": 0.05, "net_spin_moment_mu_B": 1, "new_bonds_angstrom": {"O198–Hf251": 2.52, "Si206–N288": 1.69, "La216–N288": 2.53, "La245–N288": 2.42}}]}, "charge −1": {"r²SCAN": [{"eV_higher": 0.82, "net_spin_moment_mu_B": 0, "new_bonds_angstrom": {"O147–La245": 2.79, "Si202–N288": 2.05, "Si206–N288": 1.68, "La216–N288": 2.43, "La245–N288": 2.58}, "broken_bonds_angstrom": {"O186–La245": 3.67}}]}}, "charges_tried_and_not_held_with_the_passivant": {"HSE06": {"+5": "a hole lay in the stack's own filled states, wholly or in part"}, "r²SCAN": {"+5": "a hole lay in the stack's own filled states, wholly or in part"}}, "run_times": ["r²SCAN relaxation in our DFT code, 20 runs (286 to 287 atoms): 182 to 2,926 s each on 16 vCPUs (AMD EPYC, Intel Xeon).", "search of the defect's forms with the learned potential PET-MAD, 4 runs (286 to 287 atoms): 229 to 409 s each on 16 vCPUs (AMD EPYC).", "r²SCAN single point with a search for lower states in our DFT code, 6 runs (286 to 287 atoms): 214 to 846 s each on 32 vCPUs (AMD EPYC, Intel Xeon).", "r²SCAN rough single points on the proposed forms in our DFT code, 7 runs (286 to 287 atoms): 80 to 554 s each on 16 vCPUs (AMD EPYC, Intel Xeon).", "r²SCAN relaxation in our DFT code, 14 runs (286 to 287 atoms): 20 to 67 s each on one H100.", "relaxations with a learned potential, and not DFT, 10 runs (286 to 287 atoms): 7 to 19 s each on one shared H100.", "r²SCAN single point with a search for lower states in our DFT code, 4 runs (286 to 287 atoms): 20 to 48 s each on one H100.", "HSE06 relaxation in our DFT code, 5 runs (287 atoms): 458 to 3,641 s each on 32 vCPUs (AMD EPYC, Intel Xeon).", "HSE06 single point with a search for lower states in our DFT code (287 atoms): 79 s on one H200.", "HSE06 relaxation in our DFT code, 7 runs (286 to 287 atoms): 27 to 170 s each on one H100.", "HSE06 single point with a search for lower states in our DFT code, 8 runs (286 to 287 atoms): 73 to 96 s each on one H100.", "HISS single point with a search for lower states in our DFT code, 6 runs (286 to 287 atoms): 94 to 112 s each on one H100.", "HISS single point with a search for lower states in our DFT code (287 atoms): 97 s on one H200.", "TASK single point with a search for lower states in our DFT code, 6 runs (286 to 287 atoms): 21 to 46 s each on one H100.", "TASK single point with a search for lower states in our DFT code (287 atoms): 197 s on 32 vCPUs (AMD EPYC)."]}